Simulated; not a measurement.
{"formula": "HoCuSi", "space_group": "P6_3/mmc", "property": "surface energy and work function", "of": {"face": "(0 0 0 1)", "termination": "half a plane of Ho, with CuSi at 1.88 Å beneath it as cut"}, "method": {"name": "r²SCAN on a slab", "program": "our DFT code", "known_error": "In our r²SCAN tests, work functions were 0.2 eV too low on average and up to 0.7 (37 faces of 16 crystals), and five elements' mean surface energies within 21% of measurement; compounds' are untested."}, "notes": ["The surface stress is rough: in our test on one face of a metal, it went from 0.8 to 1.9 N/m with the mesh and the thickness.", "The cut leaves half of one plane on each side, and a face that ends in a whole plane can have very different values.", "The cut breaks 20.7 Ho–Cu (3.02 Å) and 20.7 Ho–Si (3.02 Å) bonds per nm², for the two new faces together.", "The slab is bare and stoichiometric. A learned potential (PET-OMat) chose its cut and starting positions, from which r²SCAN relaxed it. A reconstruction may have been missed, and no other thickness was tried.", "The remaining notes are on the crystal's structure and ground state.", "Ho is calculated as trivalent, with its 4f electrons held in the core, so their moment and levels are left out. Its PAW file is pslibrary's, regenerated with an added f projector that was set by agreement with VASP."], "caution": "The crystal's structure or ground state is in some doubt; see the notes after the results.", "values": {"surface_energy_J_per_m2": 1.73, "work_function_eV": 2.11, "tensile_surface_stress_averaged_over_directions_N_per_m": 0.2, "outer_atoms_move_out_from_slab_middle_A": {"Ho": -0.31}}, "structure": {"cell": {"a": 4.096, "c": 7.502}, "sites": [["Ho", "2a", 0, 0, 0], ["Cu", "2c", "1/3", "2/3", 0.25], ["Si", "2d", "1/3", "2/3", 0.75]], "relaxed_in": "r²SCAN", "starting_structure": "a measured one from the Crystallography Open Database", "slab": {"atoms": 24, "thickness_A": 15.0, "surface_cell": {"a": 4.1, "b": 7.09, "gamma": 90.0}}}, "ground_state": {"method": "r²SCAN", "program": "our DFT code", "energy_above_hull_meV_per_atom": 0, "magnetic_order_without_4f_moments": "none"}, "notes_on_the_results": {"notes": ["Another cut of this face gives 1.88 J/m², as the mean of its two sides.", "The remaining notes are on the crystal's structure and ground state.", "Learned potentials relaxed some other structures of this formula and put them higher, and DFT didn't calculate them, so one may still be lower."]}, "run_times": {"this_property": ["The learned potential PET-OMat, first guess at the structure, which DFT may not use (6 atoms): 9 s on 4 vCPUs (AMD EPYC).", "The learned potential PET-OMat, screening and relaxations of candidate slabs, 3 runs (at most 112 atoms): from 29 s (1 face) to 5.0 min (13 faces) on 16 vCPUs (AMD EPYC), summing to 6.3 min.", "Our DFT code, r²SCAN relaxation in a fixed cell, 5 runs (cell with vacuum): from 19 s (12 atoms, 81 k-points, 6 steps) to 60 s (30 atoms, 36 k-points, 6 steps) on 16 vCPUs (AMD EPYC), summing to 3.1 min.", "Our DFT code, r²SCAN single point, 5 runs: from 24 s (12 atoms, 1,008 k-points) to 64 s (24 atoms, 112 k-points, cell with vacuum) on 16 vCPUs (AMD EPYC), summing to 4.0 min.", "Our DFT code, r²SCAN single point, 4 runs: from 12 s (6 atoms, 1,764 k-points) to 1.8 min (6 atoms, 2,184 k-points) on 4 vCPUs (AMD EPYC), summing to 4.3 min.", "Together these used 3.9 vCPU-hours.", "These runs were for 5 cuts of its faces together."]}}